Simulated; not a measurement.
{"formula": "Sc2HfIr9", "space_group": "P4/mmm", "property": "relaxed structure and formation energy", "method": {"name": "r²SCAN", "program": "dft", "known_error": "On alloys and other crystals with few anions or none in our tests, it missed measured formation enthalpies by 0.05 eV per atom and volumes by 1.5% on average. Its competing phases and elements may have used any of our builds. Put on one zero, their energies agreed within 0.13 meV per atom in nine of ten, but about one magnetic run in fifty ended in another state."}, "notes": ["A learned potential took the relaxation's first steps, and DFT finished it. No distortion of lower symmetry was looked for, except any that an order of spins or orbitals brings, so the crystal may be unstable against one.", "The values with spin–orbit coupling rest on a further run, with no atom moved. All the others leave it out.", "The hull is built from a list of measured and predicted phases of these elements, in the same method. Most of those were relaxed by a learned potential and then loosely by DFT, which in a few left the potential's cell as it was.", "In our tests the cohesive energies of 22 transition metals missed by 0.4 eV per atom on average, and a compound carries its elements' errors in proportion.", "The states at the Fermi level are averaged over about 0.1 eV.", "A label such as Ir1 counts that element's sites, in the structure's order.", "The formation energy is relative to hcp Sc (ferromagnetic in r²SCAN, unlike the real metal; the moments lower that metal by about 40 meV per Sc atom), hcp Hf and fcc Ir.", "Our list of phases has no other structure of this formula, so none was compared."], "structure": {"cell": {"a": 3.93, "c": 11.758}, "sites": [["Sc", "2g", 0, 0, 0.3339], ["Hf", "1a", 0, 0, 0], ["Ir", "1c", 0.5, 0.5, 0], ["Ir", "2e", 0, 0.5, 0.5], ["Ir", "2h", 0.5, 0.5, 0.3339], ["Ir", "4i", 0, 0.5, 0.1671]], "relaxed_in": "r²SCAN", "before_relaxation": {"source": "a guess, made by putting other elements into another crystal's structure, and relaxing or resizing it with learned potentials", "space_group": "P4/mmm", "cell": {"a": 3.934, "c": 11.779}, "sites": [["Sc", "2g", 0, 0, 0.334], ["Hf", "1a", 0, 0, 0], ["Ir", "1c", 0.5, 0.5, 0], ["Ir", "2e", 0, 0.5, 0.5], ["Ir", "2h", 0.5, 0.5, 0.3332], ["Ir", "4i", 0, 0.5, 0.167]]}}, "values": {"formation_energy_eV_per_atom": -0.715, "energy_above_hull_meV_per_atom": 11, "cohesive_energy_eV_per_atom": 7.26, "band_gap_eV": 0.0, "states_at_fermi_level_per_eV_per_atom": 1.04, "unenhanced_sommerfeld_coefficient_mJ_per_K2_per_mol_of_atoms": 2.44, "density_g_per_cm3": 18.27, "volume_Å3_per_atom": 15.14, "magnetic_order": "none", "formation_energy_with_spin_orbit_eV_per_atom": -0.71, "band_gap_with_spin_orbit_eV": 0.0, "states_at_fermi_level_with_spin_orbit_per_eV_per_atom": 1.04, "dimensions_of_bonding": 3, "is_polar": false, "nearest_neighbours_Å": {"Ir–Ir": 2.77, "Sc–Ir": 2.77, "Hf–Ir": 2.78}, "neighbours": {"Sc": "12 Ir (4 at 2.77 and 8 at 2.78 Å) [cuboctahedron]", "Hf": "12 Ir at 2.78 Å [cuboctahedron]", "Ir1": "4 Hf at 2.78 Å and 8 Ir at 2.78 Å [cuboctahedron]", "Ir2": "4 Sc at 2.77 Å and 8 Ir (4 at 2.77 and 4 at 2.78 Å) [cuboctahedron]", "Ir3": "8 Ir (4 at 2.77 and 4 at 2.78 Å) and 4 Sc at 2.78 Å [cuboctahedron]", "Ir4": "8 Ir at 2.78 Å, 2 Sc at 2.78 Å and 2 Hf at 2.78 Å [cuboctahedron]"}, "shortest_distances_of_other_pairs_Å": {"Sc–Sc": 3.91, "Sc–Hf": 3.93, "Hf–Hf": 3.93}, "lowest_mixture_of_other_formulas": [{"formula": "ScIr2", "space_group": "P6_3/mmc", "share_of_atoms": 0.4, "formation_energy_eV_per_atom": -0.848, "structure_is_from": "OQMD"}, {"formula": "HfIr3", "space_group": "Pm-3m", "share_of_atoms": 0.333, "formation_energy_eV_per_atom": -0.848, "structure_is_from": "the Materials Project"}, {"formula": "ScIr7", "space_group": "Fm-3m", "share_of_atoms": 0.267, "formation_energy_eV_per_atom": -0.389, "structure_is_from": "Alexandria"}], "energy_above_that_mixture_meV_per_atom": 11}, "notes_on_the_results": {"notes": ["The ScIr₂ in the mixture lies 37 meV per atom below a measured form, which is in space group Fd-3m (COD 2310175).", "The relaxed crystal is itself among the listed phases, one built by analogy with a form of Sc₂HfPt₉.", "No lower state came from starting with parallel or opposed spins."]}, "run_times": {"relaxation_and_ground_state": ["The learned potential PET-MAD, first guess at the structure, which DFT may not use (12 atoms): 11 s on 4 vCPUs (AMD EPYC).", "r²SCAN single point, 21 runs (12 atoms): from 10 s (243 k-points, light settings) to 24 s (243 k-points, spin-polarised, light settings) on 4 vCPUs (AMD EPYC), summing to 5.8 min.", "r²SCAN single point, 3 runs (12 atoms, 243 k-points, spin-polarised, light settings): 10 to 17 s each on 16 vCPUs (AMD EPYC), summing to 42 s.", "r²SCAN relaxation (12 atoms, 196 k-points, 4 steps): 9 s on 16 vCPUs (AMD EPYC).", "r²SCAN single point with band energies (12 atoms, 256 k-points, bands at 126 k-points): 10 s on 16 vCPUs (AMD EPYC).", "r²SCAN single point with density of states (12 atoms, 128 k-points, 1,024-point k-mesh for the density of states): 9 s on 16 vCPUs (AMD EPYC).", "r²SCAN+SOC single point with density of states (12 atoms, 128 k-points, 1,024-point k-mesh for the density of states): 28 s on 16 vCPUs (AMD EPYC).", "Together these used 50 vCPU-minutes."]}}